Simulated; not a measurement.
{"material": "amorphous Ti₀.₆Hf₀.₄O₂ on GaSb", "family": "amorphous insulators on silicon, germanium and other cubic channels", "design": {"channel": "GaSb", "host": "Ti", "guest": "Hf", "share": 0.4, "nitrogen": 0}, "what": "one cell of amorphous Ti₀.₆Hf₀.₄O₂", "formula": "Hf14Ti21O70", "method": "Quenched from the melt with the learned potential PET-MAD, which also gave the vibrations, and relaxed with its cell in r²SCAN (our DFT code). The gap with vibrations is from one snapshot, so its difference from the gap at rest is noisy. A gap is at Γ. It passes over one filled level for every 20 anions, and up to as many empty ones that are spread over fewer than ten atoms. The optical permittivity is from r²SCAN in VASP.", "check_against_measurements": {"summary": "This method failed its check, against internal photoemission from one group on 12 channels and photoemission from seven groups on silicon. Between channels, a change in the insulator's conduction edge over the channel's valence edge was 0.68 eV off (root mean square), where 0.5 was allowed and predicting no change gives 0.70. A change of insulator was 0.69 eV off for electrons, against 0.64, and 0.87 for holes, against 0.92. Without silica, both were about twice as far off as predicting no change. Against internal photoemission, the conduction edges of insulators other than silica lay 0.5 eV too low on silicon, on average, and 0.5 eV too high on germanium. Barriers for holes were 0.7 eV too high on average, and Al₂O₃'s and HfO₂'s on silicon 0.9 to 2.3 eV too high. Nine of the alloy channels weren't compared, SiGe among them. The channel's gap, which the barrier for electrons subtracts, is unchecked, as are the density, the permittivity and the bonds.", "properties": {}}, "caveats": ["By our own rule, a cell is partly crystallised if its cations' strongest Bragg peak is over half a perfect crystal's. Glassy ones have 0.15 to 0.4 of it, and some lie between.", "The hybrid's gaps of these glasses can miss those of real films by about 2 eV either way. Silica's is 9.9 eV against a measured 8.9 (Afanas'ev and Stesmans, 2000)."], "quench_ps": 13.8, "partly_crystallised": false, "density_g_cm3": 5.623, "optical_permittivity_zz": 4.345, "gap_ev": {"r2scan": 3.481, "hse06": 4.738, "dielectric_dependent_pbe0": 5.312, "dielectric_dependent_pbe0_with_vibrations": 4.877}, "cations": {"Hf": {"anions_around": 6.286, "median_bond_angstrom": 2.104}, "Ti": {"anions_around": 5.333, "median_bond_angstrom": 1.924}}, "largest_force_left_ev_angstrom": 0.037, "structure_from_learned_potential": {"lattice_angstrom": [[11.17, 0.0, 0.0], [0.0, 11.17, 0.0], [0.0, 0.0, 11.17]], "sites_fractional": [["Hf", 0.8575, 0.9815, 0.6904], ["O", 0.178, 0.4228, 0.9524], ["O", 0.928, 0.5011, 0.5339], ["Hf", 0.3754, 0.9609, 0.8128], ["O", 0.4553, 0.6163, 0.3634], ["O", 0.2407, 0.5894, 0.0962], ["O", 0.8625, 0.8587, 0.5134], ["O", 0.2904, 0.1237, 0.7728], ["O", 0.7691, 0.7127, 0.892], ["O", 0.6202, 0.8932, 0.9949], ["O", 0.7216, 0.8343, 0.2509], ["O", 0.7287, 0.4527, 0.7269], ["O", 0.3565, 0.9478, 0.9962], ["O", 0.8942, 0.3754, 0.1668], ["Ti", 0.2081, 0.9277, 0.0997], ["Hf", 0.7196, 0.7525, 0.0847], ["Ti", 0.4811, 0.8988, 0.1004], ["O", 0.7519, 0.6784, 0.4296], ["Hf", 0.7893, 0.2356, 0.1232], ["Ti", 0.8929, 0.6613, 0.5331], ["O", 0.4582, 0.2479, 0.631], ["Hf", 0.4042, 0.5912, 0.7497], ["Ti", 0.001, 0.079, 0.9279], ["O", 0.9083, 0.3227, 0.7062], ["O", 0.5797, 0.6646, 0.6695], ["O", 0.8274, 0.1549, 0.2821], ["O", 0.6607, 0.0166, 0.4247], ["Ti", 0.5219, 0.0872, 0.3495], ["O", 0.4085, 0.3103, 0.9911], ["O", 0.977, 0.505, 0.9063], ["O", 0.8651, 0.0818, 0.541], ["O", 0.967, 0.8444, 0.7376], ["Ti", 0.6685, 0.0312, 0.8974], ["Hf", 0.1352, 0.7448, 0.7233], ["O", 0.6962, 0.1209, 0.0192], ["Ti", 0.7221, 0.8541, 0.4052], ["O", 0.0539, 0.7185, 0.8921], ["O", 0.9424, 0.1268, 0.0817], ["O", 0.4424, 0.5002, 0.1061], ["Ti", 0.2966, 0.4066, 0.0711], ["Hf", 0.3865, 0.6536, 0.1981], ["O", 0.0702, 0.2148, 0.328], ["Hf", 0.5258, 0.3385, 0.5028], ["Ti", 0.7548, 0.2945, 0.8082], ["Ti", 0.7738, 0.1658, 0.4453], ["Ti", 0.7902, 0.3975, 0.5693], ["O", 0.2522, 0.3269, 0.1974], ["Ti", 0.8856, 0.4861, 0.0578], ["O", 0.2359, 0.6362, 0.3217], ["O", 0.4489, 0.7943, 0.7861], ["Ti", 0.1335, 0.5826, 0.9645], ["Ti", 0.016, 0.8637, 0.4407], ["Hf", 0.1635, 0.0641, 0.6511], ["Ti", 0.0061, 0.1005, 0.2414], ["O", 0.5349, 0.7354, 0.1309], ["O", 0.7577, 0.5786, 0.0911], ["O", 0.452, 0.971, 0.6427], ["O", 0.8598, 0.9734, 0.8882], ["O", 0.1166, 0.8032, 0.1519], ["O", 0.5663, 0.5559, 0.8812], ["O", 0.6926, 0.2602, 0.5734], ["O", 0.5164, 0.0182, 0.2021], ["O", 0.8124, 0.6605, 0.6675], ["O", 0.3772, 0.425, 0.7868], ["O", 0.9767, 0.9612, 0.3201], ["O", 0.6872, 0.915, 0.7255], ["O", 0.5139, 0.0799, 0.854], ["O", 0.1281, 0.9478, 0.5186], ["Ti", 0.6944, 0.6072, 0.7813], ["O", 0.6683, 0.4634, 0.4752], ["O", 0.7592, 0.1337, 0.7795], ["O", 0.016, 0.5795, 0.1135], ["O", 0.8337, 0.3305, 0.9456], ["O", 0.8833, 0.3, 0.467], ["O", 0.378, 0.3779, 0.4045], ["O", 0.1649, 0.2076, 0.5428], ["O", 0.1193, 0.4064, 0.7048], ["O", 0.1626, 0.4253, 0.4448], ["O", 0.0488, 0.7161, 0.5665], ["O", 0.2188, 0.8996, 0.7365], ["O", 0.6459, 0.3505, 0.1003], ["O", 0.5939, 0.2305, 0.3638], ["O", 0.3695, 0.1263, 0.3867], ["Hf", 0.5867, 0.6261, 0.4858], ["Ti", 0.9099, 0.805, 0.9022], ["O", 0.1657, 0.0484, 0.1885], ["O", 0.0136, 0.0758, 0.7392], ["O", 0.8838, 0.8166, 0.0599], ["O", 0.5763, 0.8112, 0.4892], ["Hf", 0.3011, 0.5417, 0.4652], ["O", 0.996, 0.7164, 0.3507], ["Ti", 0.5519, 0.852, 0.6584], ["Hf", 0.4248, 0.2529, 0.8016], ["Ti", 0.0286, 0.3648, 0.8301], ["Hf", 0.2443, 0.2565, 0.3652], ["O", 0.1099, 0.97, 0.965], ["O", 0.4583, 0.5081, 0.5717], ["O", 0.5961, 0.3121, 0.8583], ["O", 0.3427, 0.8323, 0.1816], ["Hf", 0.0444, 0.3467, 0.5528], ["O", 0.0671, 0.2244, 0.9009], ["O", 0.2476, 0.6374, 0.8429], ["Ti", 0.5478, 0.4138, 0.9981], ["Ti", 0.0932, 0.6688, 0.2313], ["O", 0.2789, 0.645, 0.6159]]}, "structure_after_r2scan": {"lattice_angstrom": [[11.125, 0.023, -0.123], [0.023, 11.421, -0.261], [-0.123, -0.261, 10.755]], "sites_fractional": [["Hf", 0.8614, 0.9758, 0.682], ["O", 0.18, 0.4319, 0.9634], ["O", 0.9398, 0.4939, 0.5102], ["Hf", 0.3726, 0.9519, 0.8218], ["O", 0.4597, 0.6052, 0.3607], ["O", 0.2275, 0.6735, 0.0894], ["O", 0.8677, 0.8565, 0.4962], ["O", 0.2894, 0.1123, 0.7794], ["O", 0.7763, 0.7231, 0.8722], ["O", 0.6229, 0.8941, 0.9913], ["O", 0.7067, 0.8478, 0.2381], ["O", 0.7348, 0.4561, 0.7468], ["O", 0.3537, 0.9431, 0.0119], ["O", 0.8858, 0.3931, 0.1731], ["Ti", 0.2172, 0.9434, 0.1424], ["Hf", 0.7195, 0.754, 0.0734], ["Ti", 0.4848, 0.8966, 0.1089], ["O", 0.7488, 0.6776, 0.3926], ["Hf", 0.769, 0.267, 0.1142], ["Ti", 0.9066, 0.6506, 0.4966], ["O", 0.4518, 0.2393, 0.6306], ["Hf", 0.4092, 0.5859, 0.7517], ["Ti", 0.0085, 0.0849, 0.9375], ["O", 0.9127, 0.3274, 0.7024], ["O", 0.5721, 0.663, 0.6672], ["O", 0.8077, 0.1785, 0.2799], ["O", 0.6613, 0.0112, 0.4379], ["Ti", 0.5267, 0.0796, 0.3596], ["O", 0.4109, 0.2849, 0.9968], ["O", 0.9824, 0.5075, 0.8942], ["O", 0.8664, 0.0903, 0.5432], ["O", 0.9656, 0.8386, 0.7311], ["Ti", 0.6728, 0.0273, 0.8997], ["Hf", 0.1417, 0.7378, 0.7197], ["O", 0.6952, 0.1261, 0.024], ["Ti", 0.7195, 0.8529, 0.4009], ["O", 0.0608, 0.7246, 0.893], ["O", 0.9369, 0.1508, 0.0837], ["O", 0.4076, 0.5022, 0.091], ["Ti", 0.2974, 0.3761, 0.0679], ["Hf", 0.3875, 0.6607, 0.1952], ["O", 0.0546, 0.2296, 0.3485], ["Hf", 0.5235, 0.336, 0.5123], ["Ti", 0.754, 0.2844, 0.792], ["Ti", 0.7639, 0.1803, 0.4637], ["Ti", 0.7973, 0.4286, 0.5797], ["O", 0.2394, 0.3113, 0.1968], ["Ti", 0.8913, 0.4896, 0.0499], ["O", 0.2344, 0.6172, 0.315], ["O", 0.4464, 0.7904, 0.7937], ["Ti", 0.1372, 0.5911, 0.9621], ["Ti", 0.0152, 0.8751, 0.3911], ["Hf", 0.1647, 0.0539, 0.6469], ["Ti", 0.9627, 0.1315, 0.2514], ["O", 0.5311, 0.7288, 0.1149], ["O", 0.7661, 0.585, 0.0703], ["O", 0.4438, 0.9566, 0.6431], ["O", 0.8673, 0.9747, 0.8937], ["O", 0.1216, 0.8423, 0.2395], ["O", 0.5695, 0.5684, 0.8824], ["O", 0.6954, 0.2761, 0.6032], ["O", 0.5233, 0.0273, 0.199], ["O", 0.784, 0.6162, 0.6156], ["O", 0.403, 0.4237, 0.8205], ["O", 0.9458, 0.9845, 0.3021], ["O", 0.6892, 0.9127, 0.7208], ["O", 0.5149, 0.0732, 0.8544], ["O", 0.115, 0.938, 0.5049], ["Ti", 0.6971, 0.6094, 0.7746], ["O", 0.6657, 0.4539, 0.4721], ["O", 0.7645, 0.1257, 0.7793], ["O", 0.0255, 0.5836, 0.1124], ["O", 0.8311, 0.3347, 0.9452], ["O", 0.8649, 0.308, 0.4669], ["O", 0.3819, 0.359, 0.3977], ["O", 0.1687, 0.1915, 0.5416], ["O", 0.1308, 0.3842, 0.6992], ["O", 0.1708, 0.4109, 0.4476], ["O", 0.0446, 0.6883, 0.573], ["O", 0.2172, 0.8942, 0.7348], ["O", 0.6288, 0.3768, 0.0919], ["O", 0.5993, 0.222, 0.3802], ["O", 0.3779, 0.1144, 0.4028], ["Hf", 0.6044, 0.6215, 0.4784], ["Ti", 0.9183, 0.8125, 0.9019], ["O", 0.2044, 0.0717, 0.23], ["O", 0.0187, 0.0657, 0.7426], ["O", 0.8883, 0.8101, 0.066], ["O", 0.5805, 0.8033, 0.4879], ["Hf", 0.3058, 0.525, 0.4595], ["O", 0.987, 0.706, 0.3456], ["Ti", 0.549, 0.8451, 0.6593], ["Hf", 0.4274, 0.2334, 0.8058], ["Ti", 0.0389, 0.3621, 0.8261], ["Hf", 0.246, 0.2319, 0.3603], ["O", 0.1096, 0.9812, 0.0047], ["O", 0.4543, 0.495, 0.582], ["O", 0.5996, 0.3051, 0.854], ["O", 0.3597, 0.8433, 0.2126], ["Hf", 0.0428, 0.329, 0.5329], ["O", 0.0733, 0.2254, 0.9059], ["O", 0.2474, 0.6264, 0.8363], ["Ti", 0.5311, 0.4263, 0.9713], ["Ti", 0.1055, 0.6783, 0.2283], ["O", 0.2829, 0.6402, 0.6101]]}, "run_times": ["r²SCAN and HSE06 on the channel's crystal in our DFT code (8 atoms): 64 s on 16 vCPUs (AMD EPYC).", "melt, quench and vibrations of the glass with PET-MAD, 6 runs (105 atoms): 894 to 1,101 s each on 4 vCPUs (Intel Xeon).", "r²SCAN relaxation of the glass in our DFT code, 6 runs (105 atoms): 194 to 494 s each on 16 vCPUs (AMD EPYC).", "levels of the glass in our DFT code, once with HSE06 and twice with dielectric-dependent PBE0, 6 runs (105 atoms): 345 to 821 s each on 16 vCPUs (AMD EPYC, Intel Xeon).", "melt and quench of the insulator on the channel with PET-MAD, 10 runs (250 atoms): 486 to 1,178 s each on 16 vCPUs (AMD EPYC, Intel Xeon).", "r²SCAN relaxation of the stack in our DFT code, 10 runs (250 atoms): 453 to 1,025 s each on 16 vCPUs (AMD EPYC, Intel Xeon)."]}